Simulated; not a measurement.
{"formula": "Tl2YGaCl6", "space_group": "R-3", "property": "Bader charges", "method": {"name": "r²SCAN+rVV10, with Bader's analysis of the density", "program": "our DFT code", "known_error": "In our tests on over 100 crystals, our DFT code's and VASP's mean charges of an element differed by 0.01 e in the median, and by about 0.3 e at most, in perchlorates, where our DFT code's match a calculation with all the electrons."}, "notes": ["A Bader charge is not an oxidation state: in a salt it's usually smaller, and in an alloy it also counts how the atoms share the space.", "Our own script averages the atoms' charges, and gives any maximum of the density on a bond between two like atoms of a non-metal or metalloid to those atoms.", "The values leave out spin–orbit coupling.", "The remaining notes are on the crystal's structure and ground state.", "The gap of a halide in r²SCAN+rVV10 is typically 25 to 35% too narrow, by our tests.", "With spin–orbit coupling a gap in r²SCAN+rVV10 is usually too narrow, so it needn't be nearer the real one than the gap without."], "caution": "The crystal's structure or ground state is in some doubt; see the notes after the results.", "structure": {"cell": {"a": 7.837, "c": 16.806}, "sites": [["Tl", "6c", 0, 0, 0.2478], ["Y", "3a", 0, 0, 0], ["Ga", "3b", 0, 0, 0.5], ["Cl", "18f", 0.0375, 0.4215, 0.7565]], "relaxed_in": "r²SCAN+rVV10", "starting_structure": "a calculated one from the Alexandria database"}, "values": {"mean_charges_e": {"Tl": 0.78, "Y": 2.16, "Ga": 0.77, "Cl": -0.75}, "mean_basin_volumes_Å3": {"Tl": 33.8, "Y": 13.7, "Ga": 23.1, "Cl": 32.3}}, "ground_state": {"method": "r²SCAN+rVV10", "program": "our DFT code", "energy_above_hull_meV_per_atom": 90, "magnetic_order": "none"}, "notes_on_the_results": {"notes": ["The remaining notes are on the crystal's structure and ground state.", "The crystal's relaxation moved far from the starting structure.", "The crystal's relaxation began in space group R3 with 10 atoms in the primitive cell, and ended within 0.03 Å of the higher symmetry of space group R-3."]}, "run_times": {"this_property": ["Our DFT code, r²SCAN+rVV10 single point with Bader charges (10 atoms, 5×5×5 k-mesh): 38 s on 4 vCPUs (Intel Xeon)."]}}